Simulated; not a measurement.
{"formula": "CoNiZn2", "space_group": "Cmmm", "property": "electric field gradients and quadrupole couplings", "method": {"name": "r²SCAN", "program": "our DFT code", "known_error": "In our tests on 74 crystals, none a known magnet or with a U, 83 quadrupole couplings lay typically 10% from the measured ones, but small ones can be far off, and in four salts with nearly degenerate d orbitals Fe's Mössbauer splittings were mostly 1.6 to 3 times too large."}, "notes": ["The gradients are for atoms at rest. Vzz is the tensor's principal value of largest size. A coupling is the size of eQVzz/h, for the isotope's tabulated quadrupole moment Q (Stone, IAEA, INDC(NDS)-0833, 2021).", "The gradient at Ni is less sure than the known error says. In our repeats of gradients over 0.3 × 10²¹ V/m² that passed our other checks, our DFT code's and VASP's sizes differed by over a quarter at 17 of 48 sites of Ni and 12 of 44 of Ir, against 4% of all others.", "The gradients are those of the magnetic state, whose order, uneven filling of the orbitals or slight distortion can give a site a gradient or an asymmetry that the structure's symmetry forbids. Where it makes a site's atoms differ, the largest is given. An NQR line leaves out the hyperfine field of that order, which would split it.", "The remaining notes are on the crystal's structure and ground state.", "r²SCAN puts the magnetic metals Cr, Fe and Co too low in energy beside many of their compounds, so one that has been made can seem unstable, most of all where that element is among its competing phases.", "r²SCAN can give a metal moments that are too large, or that the real one lacks, and can choose the wrong order."], "caution": "Some of these results are doubtful; see the notes after them.", "structure": {"cell": {"a": 5.248, "b": 7.004, "c": 2.559}, "sites": [["Co", "2a", 0, 0, 0], ["Ni", "2b", 0.5, 0, 0], ["Zn", "4f", 0.25, 0.25, 0.5]], "relaxed_in": "r²SCAN", "starting_structure": "a calculated one from the Alexandria database"}, "values": {"sites": {"Co": {"Vzz_1e21_V_per_m2": 5.49, "asymmetry": 0.24, "Vzz_axis": "along c (towards a neighbouring Co)", "isotope": "59Co", "quadrupole_coupling_size_MHz": 55.7, "highest_NQR_line_MHz": 11.9}, "Ni": {"Vzz_1e21_V_per_m2": 3.19, "asymmetry": 0.01, "isotope": "61Ni", "quadrupole_coupling_size_MHz": 12.5, "highest_NQR_line_MHz": 6.24}, "Zn": {"Vzz_1e21_V_per_m2": -3.2, "asymmetry": 0.23, "isotope": "67Zn", "quadrupole_coupling_size_MHz": 9.44, "highest_NQR_line_MHz": 2.8}}}, "ground_state": {"method": "r²SCAN", "program": "our DFT code", "energy_above_hull_meV_per_atom": 76, "magnetic_order": "ferromagnetic"}, "notes_on_the_results": {"notes": ["By Löwdin's projections, Co's d orbitals hold 7.99 electrons, and dxy + dx²−y² − (dxz + dyz)/2 − dz² is +0.31, with z along the axis of Vzz. These counts move charge from anions to cations, so they compare only between sites with like neighbours, and to about 0.03 electron. A positive imbalance makes Vzz more positive, but uneven p orbitals, which aren't counted, often outweigh it.", "At Ni and Zn, a coarser mesh of k-points may change the gradient by up to a quarter, or by 0.04 × 10²¹ V/m² where it is small.", "The remaining notes are on the crystal's structure and ground state.", "Another structure of this formula, one built by analogy with a form of NiRhZn₂, in space group Fm-3m, lies 6 meV per atom below the crystal."]}, "run_times": {"this_property": ["Our DFT code, r²SCAN single point with electric field gradients, 2 runs (4 atoms, spin-polarised): 80 s (8,192 k-points) and 3.0 min (21,168 k-points) on 16 vCPUs (Intel Xeon).", "Our DFT code, r²SCAN single point (4 atoms, 5,120 k-points, spin-polarised): 64 s on 16 vCPUs (Intel Xeon).", "Together these used 86 vCPU-minutes."]}}